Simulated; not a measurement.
{"formula": "YScMn2Si2", "space_group": "P4mm", "property": "optical response and colour of a metal", "method": {"name": "r²SCAN", "program": "dft", "known_error": "In our tests on 21 metals, its reflectance near 633 nm missed the measured one by 4 percentage points in the median, but by 19 to 28 in copper, TiN and AuAl₂, and in an earlier test by 38 in VN."}, "notes": ["The spectrum is that of independent particles, without local fields or spin–orbit coupling. The free electrons' damping isn't calculated, but taken as 0.1 eV. The transitions between bands are smeared by 0.1 eV, and their lifetimes, which would smooth peaks and dips, are left out.", "A reflectance is a flat surface's at normal incidence, and the colour is that of its mirror reflection in daylight. They and ε are means over polarisations. The film is free-standing and has that mean ε, and the sunlight is AM1.5G. The sphere is far smaller than the wavelength, and a value for a range is a mean over photon energy.", "These are the figures of the magnetic order that is given, and can change much with that order. The plasma energy and colour can be far off if the moments are false.", "The lowest plasmon is taken as the first energy at which ε₁ rises through zero with an ε₂ under 2, or under 5 if that zero is sharp. The strongest peak of energy loss can lie far higher. Over 8 eV ε₁ often grazes zero, so the plasmon can be many eV wide, and another zero could have counted. Its energy hasn't been tested against measurement.", "The remaining notes are on the crystal's structure and ground state.", "r²SCAN can give a metal moments that are too large, or that the real one lacks, and can choose the wrong order.", "r²SCAN's large moments on Mn made several metals' volumes over 5% too large in our tests."], "values": {"unscreened_plasma_energy_of_free_electrons_eV": 1.5, "least_unscreened_plasma_energy_over_polarisations_eV": 1.41, "polarisation_of_plasmon_and_onset": "along c", "lowest_plasmon_eV": 16.11, "interband_onset_eV": null, "reflectance_percent": {"450 nm": 44, "550 nm": 48, "633 nm": 50, "650 nm": 50}, "permittivity_at_633_nm": {"ε1": 3.3, "ε2": 18}, "interband_ε2": {"0.5 eV": 28, "0.75 eV": 25, "1 eV": 29, "1.25 eV": 24, "1.5 eV": 23, "2 eV": 17, "3 eV": 12, "5 eV": 8.6}, "colour_CIELAB": {"L*": 75, "a*": 0, "b*": 4, "C*": 4}, "sunlight_absorbed_by_an_opaque_piece_percent": 50, "daylight_through_a_10_nm_film_percent": 28, "width_of_hyperbolic_range_eV": 0.0, "absorption_of_a_small_sphere_in_water_um2_per_um3": {"400 to 700 nm": 16, "700 to 1350 nm": 4.7}, "mean_interband_ε2_from_800_to_2500_nm": 25}, "structure": {"cell": {"a": 3.932, "c": 7.008}, "sites": [["Y", "1a", 0, 0, 0], ["Sc", "1b", 0.5, 0.5, 0.3105], ["Mn", "2c", 0.5, 0, 0.6439], ["Si", "1a", 0, 0, 0.4182], ["Si", "1b", 0.5, 0.5, 0.8716]], "relaxed_in": "r²SCAN", "starting_structure": "a calculated one from the Open Quantum Materials Database"}, "ground_state": {"method": "r²SCAN", "program": "dft", "energy_above_hull_meV_per_atom": 33, "magnetic_order": "antiferromagnetic"}, "notes_on_the_results": {"notes": ["The free electrons' plasma energy is 1.50 eV (1.4 across c and 1.7 along c). The plasmon is given for light polarised along c, where the crystal conducts best. That polarisation's ε₁ first rises through zero at 0.18 eV, but with an ε₂ of 67 that is too damped to count as a plasmon. The lowest zero that is sharp, or has little loss, is the plasmon at 16.11 eV.", "Up to 8 eV, the mean ε₂ of the transitions between bands has a local peak of 30 at 1.0 eV. For light polarised along c, the ε₂ of the transitions between bands is already over 1 at 0.3 eV, the lowest energy that is looked at, so no onset is given. A clear window, in which it stays under 1 just above the plasmon, is looked for only where the plasmon lies under 5 eV.", "At 633 nm, depending on the polarisation, it reflects 52% across c and 44% along c, a contrast of 8 points.", "The absorption of a small sphere of it in water has no strong, clear peak between 0.5 and 5 eV, but rises to 51 μm² per μm³ by 5 eV. The sphere's plasmon needs ε₁ near −3.5 and a small ε₂.", "From 4.75 eV to 5.43 eV, ε₁ is negative for one polarisation and positive for another. But to count as hyperbolic it has to be larger in size than ε₂ in both, and no such range is 0.05 eV wide. Within that stretch it comes nearest at 5.13 eV, where ε is 1.2 + 8.3i across c and −1.2 + 8.4i along c."]}, "run_times": {"this_property": ["r²SCAN single point with independent-particle optics (6 atoms, 968 k-points, 484-point k-mesh for the optics, 84 bands, k·p interpolation between the k-points, spin-polarised): 36 s on 16 vCPUs (AMD EPYC)."]}}